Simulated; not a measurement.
{"formula": "Sr2MgIr3Sb4", "space_group": "P-4m2", "property": "Bader charges", "method": {"name": "r²SCAN, with Bader's analysis of the density", "program": "our DFT code", "known_error": "In our tests on over 100 crystals, our DFT code's and VASP's mean charges of an element differed by 0.01 e in the median, and by about 0.3 e at most, in perchlorates, where our DFT code's match a calculation with all the electrons."}, "notes": ["Sites are numbered by element in the order of the structure's list, and are given only where an element's atoms differ by 0.05 e or more.", "A Bader charge is not an oxidation state: in a salt it's usually smaller, and in an alloy it also counts how the atoms share the space.", "Our own script averages the atoms' charges, and gives any maximum of the density on a bond between two like atoms of a non-metal or metalloid to those atoms.", "Electrons between the atoms, as in an electride, count as an atom's unless the density has a maximum there.", "The values leave out spin–orbit coupling."], "values": {"mean_charges_e": {"Sr": 1.42, "Mg": 1.57, "Ir": -1.25, "Sb": -0.17}, "charges_of_unlike_sites_e": {"Sb1": 0.39, "Sb2": 0.41, "Sb3": -0.73}, "mean_basin_volumes_Å3": {"Sr": 19.0, "Mg": 6.5, "Ir": 27.0, "Sb": 26.5}}, "structure": {"cell": {"a": 4.603, "c": 10.919}, "sites": [["Sr", "2g", 0, 0.5, 0.2558], ["Mg", "1a", 0, 0, 0], ["Ir", "1b", 0.5, 0.5, 0], ["Ir", "2g", 0, 0.5, 0.6155], ["Sb", "1c", 0.5, 0.5, 0.5], ["Sb", "1d", 0, 0, 0.5], ["Sb", "2g", 0, 0.5, 0.8578]], "relaxed_in": "r²SCAN", "starting_structure": "a calculated one from the Alexandria database"}, "ground_state": {"method": "r²SCAN", "program": "our DFT code", "energy_above_hull_meV_per_atom": 95, "magnetic_order": "none"}, "run_times": {"this_property": ["Our DFT code, r²SCAN single point with Bader charges (10 atoms, 384 k-points): 35 s on 4 vCPUs (AMD EPYC)."]}}